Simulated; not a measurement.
{"formula": "AlSb", "space_group": "P6_3mc", "property": "point defect", "of": {"defect": "interstitial Sb"}, "method": {"name": "r²SCAN+rVV10 supercell at one k-point, searched from several starting structures in PBEsol, corrected for its size, and set against HSE06's band edges", "program": "VASP 6.6.1, with our DFT code for the band edges and the permittivity, and pydefect 0.10.1 for the correction"}, "notes": ["Charges from +1 to −3 were calculated, in a supercell of 48 atoms whose images lie 11.2 Å apart. There, at one mean-value k-point, away from Γ, VASP relaxed 21 defect structures with PBEsol, and then, with r²SCAN+rVV10, the best at each charge that the defect held. A relaxation stops, often at its first step in the second functional, once it is predicted to gain under 4 meV more in the first or 8 meV in the second, and that gain is counted. One that runs out of steps may have up to 50 meV left. The size correction (after Kumagai and Oba) uses a static permittivity of 11.1 to 11.7 by axis.", "The remaining notes are on the crystal's structure and ground state.", "The gap in r²SCAN+rVV10 is typically 20 to 30% too narrow, by our tests.", "With spin–orbit coupling a gap in r²SCAN+rVV10 is usually too narrow, so it needn't be nearer the real one than the gap without."], "caution": "Some of these results are doubtful; see the notes after them.", "values": {"host_band_gap_eV": 1.64, "stable_charges": [1, 0, -1], "transition_levels": [{"charges": "+1/0", "above_valence_band_eV": 0.33, "below_conduction_band_eV": 1.31}, {"charges": "0/-1", "above_valence_band_eV": 0.85, "below_conduction_band_eV": 0.79}], "formation_energy_with_fermi_level_at_valence_band_top_eV": {"+1": 2.6, "0": 2.94, "-1": 3.79, "-2": 5.82, "-3": 7.7}, "formation_energy_with_fermi_level_in_mid_gap_eV": 2.94, "growth_for_these_energies": {"favours_the_defect": "most", "chemical_potentials_from_elements_at_0_K_eV": {"Sb": 0.0}, "in_equilibrium_with": ["elemental Sb"]}, "opposite_growth": {"chemical_potentials_from_elements_at_0_K_eV": {"Sb": -0.46}, "in_equilibrium_with": ["elemental Al"], "adds_to_formation_energy_eV": 0.46}, "unpaired_electrons": {"+1": 0, "0": 1, "-1": 0}, "capture_of_a_carrier": {"charge_before": -1, "captures": "hole", "zero_phonon_line_eV": 0.85, "relaxation_energy_eV": 0.15, "mean_phonon_energy_meV": 23, "huang_rhys_factor": 6.6, "classical_barrier_to_nonradiative_capture_eV": 0.79, "emission_peak_if_radiative_eV": 0.7, "emission_width_at_300_K_eV": 0.22}}, "structure": {"cell": {"a": 4.339, "c": 7.156}, "sites": [["Al", "2b", "1/3", "2/3", 0], ["Sb", "2b", "1/3", "2/3", 0.3736]], "relaxed_in": "r²SCAN+rVV10", "starting_structure": "a calculated one from the Materials Project"}, "ground_state": {"method": "r²SCAN+rVV10", "program": "our DFT code", "energy_above_hull_meV_per_atom": 7, "magnetic_order": "none"}, "notes_on_the_results": {"notes": ["Aligned by the mean electrostatic potential, HSE06's valence-band top lies 0.20 eV below r²SCAN+rVV10's, and its conduction-band bottom 0.05 eV above r²SCAN+rVV10's, whose gap is 1.39 eV with the supercell's settings. These values leave out spin–orbit coupling, which narrows the ground state's gap by 0.22 eV. Unless it is said below, a deep level stays put while those edges move, so its depth changes by that edge's shift.", "At a charge of −1, it has 3 Al at 2.56 to 2.82 Å and 1 Sb at 2.87 Å, and one Sb atom has moved 1.5 Å away from it. At a charge of 0, with one unpaired electron and 53% of the atoms' spin on two Sb, it has 3 Al at 2.60 to 2.84 Å and 1 Sb at 2.82 Å, and one Sb atom has moved 1.6 Å away from it. At a charge of +1, it has 3 Al at 2.66 to 2.91 Å and 1 Sb at 2.79 Å, and one Sb atom has moved 1.7 Å away from it.", "At a charge of −3 it or the atoms near it can rearrange, but the best such structure that was found misses being stable by 0.63 eV where it comes nearest: it has 6 Al at 2.73 to 2.90 Å and 3 Sb at 3.23 Å.", "At a charge of −1 the defect can capture a hole from the valence-band top, which frees 0.85 eV. The atoms then move, by 3.6 amu^½ Å in mass-weighted distance, and give 0.15 eV to phonons, so the emission peaks at 0.70 eV. By the forces that set off that motion, the phonons' mean energy is 23 meV, and so the Huang–Rhys factor is 6.6. That makes the band 0.14 eV wide at half its height in the cold, and 0.22 eV at 300 K. The two states' parabolas cross 0.79 eV up, which is the classical barrier to capture without light. Any error in HSE06's gap passes into these energies. Stiff modes rule the phonons' mean energy, so the Huang–Rhys factor is a lower bound. In our tests in GaN, this method's emission peaks were 0.15 to 0.9 eV too low.", "At a charge of −2, where it isn't stable, the last carriers may be the band's own, which only so small a cell holds near the defect. Each charge's spin was chosen at a k-point that splits degenerate levels, and in PBEsol unless another came close there, so a higher one may be the true one. Only the nearest neighbours are listed, so longer bonds may be left out.", "The remaining notes are on the crystal's structure and ground state.", "The crystal lies 7 meV per atom above another structure of this formula, a measured one (COD 9008832) in space group F-43m."], "on_the_method": {"known_error": "This sort of defect wasn't checked systematically, but donors' levels deeper than 0.1 eV were 0.4 eV from measured ones on average, and anion vacancies' 0.6 eV; formation energies were 0.5 eV off for Schottky and Frenkel pairs, nearly all in halides, and a like calculation of neutral oxygen vacancies was 0.8 eV off."}}, "run_times": {"this_property": ["Our DFT code, r²SCAN single point, 2 runs (4 atoms): 5 s (108 k-points) and 6 s (486 k-points) on 4 vCPUs (AMD EPYC).", "Our DFT code, r²SCAN single point with band energies, 3 runs (4 atoms): from 5 s (108 k-points, bands at 23 k-points) to 9 s (196 k-points, bands at 4 k-points) on 4 vCPUs, summing to 22 s.", "Our DFT code, HSE06 single point with band energies (4 atoms, 144 k-points, bands at 1 k-point): 10 s on 16 vCPUs (AMD EPYC).", "Our DFT code, r²SCAN DFPT Γ-point phonons, permittivity and Born charges with their ground state (4 atoms, 245 k-points, 600-point k-mesh for the density and further k-points of its own for the field's response): 1.9 min on 4 vCPUs (Intel Xeon).", "pydefect, finite-size charge corrections, 24 runs: 1 to 3 s each on 4 vCPUs (AMD EPYC), summing to 58 s.", "Its runs, timed or not, include those on the perfect crystal, and any on an element, but not those behind its hull of competing phases."]}}